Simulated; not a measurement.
{"formula": "Tl2RuBr2Cl4", "space_group": "C2/m", "property": "refractive index and optical absorption", "method": {"name": "r²SCAN+rVV10 by independent particles, moved to HSE06's gap, without excitons, local fields, phonons or spin–orbit coupling", "program": "dft", "known_error": "We have no test on magnets, and in our tests on 54 other crystals with direct gaps over 1.2 eV, it missed the refractive index measured below the gap by 3% on average."}, "notes": ["Spin–orbit coupling, which is left out, may change the gap and this spectrum.", "The onsets share the error of HSE06's gap. In our one test on a magnet of a 4d or 5d metal HSE06's gap was about 2 eV wider than the measured one, and in 44 magnetic insulators of 3d metals it missed by 0.7 eV on average.", "The remaining notes are on the crystal's structure and ground state.", "Without a U, the gap in r²SCAN+rVV10 of a compound with moments on an open d shell can be several times too narrow.", "The magnetic orders were compared without spin–orbit coupling, which is strong on Ru, and can change which is lowest.", "r²SCAN+rVV10 can choose the wrong magnetic order, or give one to a crystal that really has none."], "caution": "Some of these results are doubtful; see the notes after them.", "structure": {"cell": {"a": 9.701, "b": 10.256, "c": 6.812, "beta": 135.18}, "sites": [["Tl", "4h", 0, 0.2466, 0.5], ["Ru", "2a", 0, 0, 0], ["Br", "4g", 0, 0.2433, 0], ["Cl", "4i", 0.2086, 0, 0.48], ["Cl", "4i", 0.2671, 0, 0.0583]], "relaxed_in": "r²SCAN+rVV10", "starting_structure": "a calculated one from the Alexandria database"}, "values": {"refractive_index_at_long_wavelengths": 2.34, "electronic_permittivity": 5.48, "refractive_index_at_589_nm": 2.65, "refractive_index_at_589_nm_by_polarisation": {"at 31° from a": 2.32, "along b": 2.76, "at 15° from c": 2.86}, "birefringence_at_long_wavelengths": 0.06, "birefringence_at_589_nm": 0.535, "abbe_number": null, "onset_of_direct_absorption_at_1_per_μm_eV": 1.54, "onset_above_band_gap_eV": 0.28, "onset_of_direct_absorption_at_10_per_μm_eV": 2.32, "direct_absorption_at_589_nm_per_μm": 3.7, "efficiency_of_an_ideal_solar_cell_0.5_μm_thick_by_direct_absorption_percent": 19.9}, "ground_state": {"method": "r²SCAN+rVV10", "program": "dft", "energy_above_hull_meV_per_atom": 0, "magnetic_order": "antiferromagnetic"}, "notes_on_the_results": {"notes": ["Every transition is moved up by 1.10 eV, which makes the least direct gap 1.54 eV, as in HSE06. The band gap in HSE06 is 1.26 eV, and without phonons nothing is absorbed between the two.", "The transition across r²SCAN+rVV10's least direct gap is forbidden or nearly so: its Kane energy 2|p|²/m is under 0.01 eV. The first transition at that point whose mean Kane energy is 1 eV or more lies 2.82 eV higher.", "Up to 9 eV, the mean ε₂, smoothed by 0.1 eV, has 5 peaks, of which the lowest in energy and the most prominent are 0.95 at 1.6 eV, 3.6 at 2.5 eV, 4.5 at 5.4 eV and 7.3 at 6.9 eV.", "Light of 589 nm lies above the direct gap, so the index there is the real part of a complex one, which we haven't tested and which can change fast with the wavelength. The mean index doesn't rise from 656 nm to 486, where it is 2.53 and 2.46, so it has no Abbe number.", "Sunlight (AM1.5G) offers 37.1 mA/cm² above the band gap of 1.26 eV, of which a film 500 nm thick on a mirror, with no reflection at its front, absorbs 22.7 by direct transitions. With only the radiative loss of a perfect absorber with that gap, a film's efficiency would be 19.9%. That is as uncertain as the absorption near the edge.", "The shift exceeds the gap that it corrects, so the strength of the absorption near the edge is uncertain. Where that absorption is strong, the index is uncertain too, even at long wavelengths. In a magnet one shift for all transitions is crude, and those within an ion's own shell, which colour many such crystals, are missing. With Tl, spin–orbit coupling could lower the edge by anything from almost nothing to about 1.2 eV, and no value from this spectrum is corrected for that. If p, d or f levels of Tl form a band edge, spin–orbit coupling mixes them, which can brighten a weak or forbidden transition, though not one that parity forbids."]}, "run_times": {"this_property": ["HSE06 single point with band energies (18 atoms, 18 k-points, bands at 9 k-points, spin-polarised): 47 s on 16 vCPUs (AMD EPYC).", "r²SCAN+rVV10 single point with independent-particle optics (18 atoms, 192 k-points, 180 bands, k·p interpolation between the k-points, spin-polarised): 6.0 min on 16 vCPUs (Intel Xeon).", "r²SCAN+rVV10 single point with independent-particle optics (18 atoms, 192 k-points, 1 k-point for the optics, 33 empty bands, spin-polarised): 3.0 min on 16 vCPUs (Intel Xeon).", "Together these used 2.6 vCPU-hours."]}}